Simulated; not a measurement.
{"material": "amorphous SiO₂/largely crystalline HfO₂ with an oxide layer of 75% Y and 25% Rb", "family": "dipole layers between amorphous silica and largely crystalline hafnia", "design": {"dopant": "Y", "codopant": "Rb", "share": 25}, "added_cations_1e14_per_cm2": {"Rb": 1.81, "Y": 5.44}, "method": "Learned potentials made this structure. NEP89 quenched the two films, and PET-MAD relaxed them, and then, with every mass set to 25 u, melted the middle of the stack at 5000 K, held it at 3200 K for 4.5 ps, cooled it to 1400 K in 9 ps and then to 100 K, and relaxed it. r²SCAN at 500 eV (PAW, Γ point, dipole correction) then relaxed it for up to 12 steps, towards 0.12 eV/Å. Atoms tagged 0 stayed where the potentials put them, and those tagged 2 moved as one body. The undoped stacks' and crystalline oxides' values were calculated beforehand in the DFT code, with the same PAW files. A threshold shift is the vacuum step of a blank, which is the same stack with a layer of HfO₂, less this stack's.", "check_against_measurements": "This method missed its check: for six elements, differences between mean shifts were 0.32 V off, where 0.25 was allowed and predicting no change gives 0.44. That supports a large change's direction, and not its size. The other quantities are unchecked. No measured shift was compared for Rb. Measured with Y alone, in other stacks: −0.14 V for 0.1 nm of its oxide, and −0.22 V for 0.7 nm (Zheng et al., IEEE Transactions on Electron Devices, 2022).", "limits": "There is no silicon channel, gate metal or fixed charge, and the layer was put at the interface by hand. The potentials have no explicit long-range electrostatics. PET-MAD's energies favour large dipoles more than r²SCAN's do, so it probably exaggerates differences between layers. The slab's free faces can set its gap. The melt's height is fixed by an assumed volume for each oxide, which the added thickness mostly repeats.", "note": "This is one small glass. Its step scatters from glass to glass by 0.6 to 1.2 V, depending on the layer, so only the mean of many is a prediction. A state's shares are as the DFT code divides it among the atoms, and another division would give other shares.", "zero_of_the_shifts": "The blank only adds HfO₂ to HfO₂, which should shift nothing, yet its vacuum step lies 0.26 ± 0.05 V from that of the stack with no layer, for an unknown cause. So the zero of these shifts is unsure by about that much, and those from the blank were mostly more negative than the measured ones.", "threshold_shift_of_all_cells_V": {"mean": -1.014, "standard_error": 0.09, "cells": 125, "mean_from_the_stack_with_no_layer": -0.749}, "r2SCAN": {"vacuum_step_hafnia_less_silica_eV": -0.557, "slab_gap_eV": 4.046, "highest_filled_state_shares": {"Si": 0.0, "O": 0.95, "Hf": 0.05, "Y": 0.0, "Rb": 0.0}, "lowest_empty_state_shares": {"Si": 0.0, "O": 0.39, "Hf": 0.58, "Y": 0.02, "Rb": 0.0}, "threshold_shift_V": -1.748, "largest_force_left_eV_per_angstrom": 0.094, "dopants": {"Rb": {"effective_coordination_number": 7.91, "oxygen_bond_angstrom": 3.155, "share_of_its_oxygens_on_Si": 0.95, "share_of_its_oxygens_on_Hf": 0.21}, "Y": {"effective_coordination_number": 5.25, "oxygen_bond_angstrom": 2.252, "share_of_its_oxygens_on_Si": 0.38, "share_of_its_oxygens_on_Hf": 0.76}}, "Si_O_Si_bridges": 41, "oxygens_on_one_Si": 14, "O_O_bonds": 0}, "structure_from_the_learned_potentials": {"cell_angstrom": [10.5, 10.5, 29.0], "elements": "Si O Si Si Si O O Si O O Si O O O O O Si O Si O O O O Si O Si Si O O O O Si O O O Si Si Si O O O Si Si Si Si O Si O O O O O O Si O O Si O O O O O O O O O Si O O Si O O Hf Hf O O O O Hf O Hf O O O O O O O Hf O O O O Hf Hf O O O Hf Hf O O Hf Hf O O O Hf O O O O O O O Hf Hf O Hf O O O O O O O O Hf O Hf O Hf Hf O O Hf O Hf O Hf O Hf Hf O Y O O Rb Y Y O O Y O O O O Y O O Y Rb", "tags": "000101000001100001110101011000110100001110110110101011000011010011101011212221211122111211212222122122212211221122212211112211121211211221221111111111111111111111", "positions_angstrom": [[4.517, 4.554, 6.211], [3.075, 4.313, 6.905], [4.161, 9.939, 6.229], [7.69, 5.783, 13.234], [8.043, 7.101, 6.294], [1.106, 8.176, 12.519], [4.951, 3.144, 5.555], [3.866, 0.668, 8.709], [1.1, 3.578, 8.572], [8.564, 9.489, 8.66], [5.426, 1.963, 6.572], [10.014, 7.686, 10.158], [8.709, 1.869, 12.195], [9.339, 2.092, 8.3], [1.422, 2.11, 6.464], [8.844, 5.83, 5.698], [1.598, 0.598, 7.045], [8.614, 4.54, 12.652], [1.506, 9.618, 13.081], [9.676, 10.278, 10.852], [9.036, 8.365, 6.356], [4.377, 4.38, 11.315], [6.899, 2.22, 7.138], [4.935, 3.94, 17.634], [2.257, 0.732, 8.523], [5.866, 4.879, 11.014], [9.038, 8.941, 10.103], [7.51, 6.721, 7.792], [4.508, 1.939, 7.926], [8.569, 0.456, 6.403], [2.792, 2.427, 11.659], [7.434, 8.562, 12.436], [5.689, 4.797, 7.318], [8.61, 9.852, 17.586], [2.621, 10.382, 6.009], [6.006, 6.187, 8.091], [9.541, 4.578, 6.413], [8.461, 1.982, 6.918], [0.857, 3.296, 15.188], [5.853, 5.866, 9.694], [7.595, 8.711, 10.84], [9.264, 9.726, 7.193], [3.536, 0.955, 11.784], [2.861, 4.047, 11.882], [1.624, 3.633, 7.018], [0.18, 0.171, 13.276], [9.377, 0.365, 12.316], [5.227, 0.574, 5.757], [2.38, 9.519, 14.462], [0.638, 4.596, 6.154], [4.517, 0.762, 13.03], [5.017, 7.252, 7.37], [8.325, 9.83, 13.107], [1.507, 4.615, 14.518], [9.304, 4.631, 8.047], [4.519, 5.859, 5.22], [5.155, 7.275, 5.743], [0.322, 10.137, 7.237], [6.959, 3.624, 10.889], [2.951, 7.986, 17.331], [6.736, 7.377, 5.359], [8.388, 7.185, 12.734], [4.384, 8.617, 5.322], [4.37, 9.854, 7.868], [2.771, 4.266, 13.529], [9.649, 3.624, 10.486], [8.444, 3.342, 11.55], [8.979, 3.137, 5.896], [1.982, 5.72, 15.66], [10.008, 3.449, 8.932], [4.21, 0.643, 10.277], [5.531, 5.12, 16.674], [3.703, 3.095, 22.259], [1.808, 7.504, 19.402], [8.946, 1.684, 21.774], [3.705, 1.723, 23.734], [1.956, 4.213, 21.957], [8.783, 2.428, 17.771], [0.204, 3.098, 22.255], [8.327, 6.752, 17.368], [0.073, 2.359, 16.764], [0.32, 3.162, 20.152], [5.451, 1.684, 21.773], [3.701, 6.983, 23.705], [7.24, 2.898, 20.204], [7.676, 8.204, 19.962], [7.856, 1.088, 15.304], [1.958, 9.47, 21.945], [3.609, 6.197, 16.7], [5.322, 4.298, 19.16], [7.203, 4.544, 23.778], [2.898, 5.9, 18.762], [3.7, 4.541, 23.78], [0.206, 8.353, 22.226], [5.451, 5.691, 23.343], [8.952, 4.21, 21.963], [7.101, 8.859, 15.556], [3.709, 9.779, 23.764], [8.956, 0.428, 23.351], [8.883, 9.897, 15.394], [5.451, 4.211, 21.968], [0.205, 4.543, 23.772], [7.206, 8.35, 22.23], [1.733, 4.221, 18.944], [0.202, 6.983, 23.697], [5.449, 6.938, 21.751], [10.415, 0.531, 19.705], [6.632, 7.07, 16.266], [5.46, 9.468, 21.948], [1.956, 6.943, 21.747], [5.513, 7.548, 17.983], [4.063, 0.511, 19.457], [7.2, 1.725, 23.735], [0.208, 9.781, 23.764], [0.205, 1.724, 23.725], [8.673, 10.092, 19.55], [3.707, 8.35, 22.227], [7.2, 6.983, 23.706], [9.322, 6.918, 19.262], [0.274, 5.482, 13.912], [5.505, 2.424, 17.554], [8.078, 5.34, 19.522], [8.947, 6.939, 21.748], [7.21, 9.78, 23.769], [6.843, 0.5, 19.328], [0.054, 0.464, 16.124], [3.367, 2.888, 20.078], [1.955, 5.691, 23.336], [10.161, 8.301, 15.311], [7.201, 3.097, 22.26], [3.712, 8.157, 20.092], [5.37, 2.071, 19.708], [8.953, 5.691, 23.338], [5.976, 8.513, 12.969], [7.639, 5.82, 14.828], [5.458, 0.429, 23.352], [1.959, 1.687, 21.772], [8.955, 3.547, 19.398], [8.956, 9.468, 21.946], [1.959, 0.429, 23.35], [0.398, 7.438, 17.788], [1.861, 1.024, 19.684], [4.183, 9.28, 18.393], [2.062, 9.733, 18.659], [10.063, 6.265, 16.058], [0.004, 8.389, 20.14], [1.589, 2.164, 18.056], [5.633, 3.005, 14.272], [0.164, 6.412, 11.916], [4.722, 9.395, 14.509], [4.739, 7.258, 15.366], [6.302, 5.627, 12.399], [1.276, 9.199, 16.506], [0.521, 5.805, 19.767], [2.367, 10.316, 11.875], [0.096, 4.342, 17.664], [3.364, 4.058, 17.262], [6.8, 0.694, 17.097], [4.852, 10.143, 16.667], [1.79, 5.062, 11.256], [6.022, 6.304, 19.681], [2.44, 8.001, 9.654]]}, "structure_after_r2SCAN": {"cell_angstrom": [10.5, 10.5, 29.0], "elements": "Si O Si Si Si O O Si O O Si O O O O O Si O Si O O O O Si O Si Si O O O O Si O O O Si Si Si O O O Si Si Si Si O Si O O O O O O Si O O Si O O O O O O O O O Si O O Si O O Hf Hf O O O O Hf O Hf O O O O O O O Hf O O O O Hf Hf O O O Hf Hf O O Hf Hf O O O Hf O O O O O O O Hf Hf O Hf O O O O O O O O Hf O Hf O Hf Hf O O Hf O Hf O Hf O Hf Hf O Y O O Rb Y Y O O Y O O O O Y O O Y Rb", "tags": "000101000001100001110101011000110100001110110110101011000011010011101011212221211122111211212222122122212211221122212211112211121211211221221111111111111111111111", "positions_angstrom": [[4.517, 4.554, 6.211], [3.075, 4.313, 6.905], [4.161, 9.939, 6.229], [7.694, 5.867, 13.198], [8.043, 7.101, 6.294], [1.212, 8.292, 12.528], [4.951, 3.144, 5.555], [3.866, 0.668, 8.709], [1.1, 3.578, 8.572], [8.564, 9.489, 8.66], [5.426, 1.963, 6.572], [9.877, 7.691, 10.19], [8.678, 1.929, 12.179], [9.339, 2.092, 8.3], [1.422, 2.11, 6.464], [8.844, 5.83, 5.698], [1.598, 0.598, 7.045], [8.592, 4.61, 12.627], [1.507, 9.77, 13.068], [9.63, 10.318, 10.833], [9.036, 8.365, 6.356], [4.384, 4.447, 11.337], [6.899, 2.22, 7.138], [4.724, 4.219, 17.53], [2.257, 0.732, 8.523], [5.874, 4.907, 11.007], [8.974, 8.984, 10.115], [7.51, 6.721, 7.792], [4.508, 1.939, 7.926], [8.569, 0.456, 6.403], [2.772, 2.537, 11.622], [7.361, 8.668, 12.416], [5.689, 4.797, 7.318], [8.402, 10.094, 17.507], [2.621, 10.382, 6.009], [6.006, 6.187, 8.091], [9.541, 4.578, 6.413], [8.461, 1.982, 6.918], [0.798, 3.519, 15.133], [5.843, 5.902, 9.695], [7.506, 8.8, 10.815], [9.264, 9.726, 7.193], [3.539, 1.085, 11.762], [2.84, 4.151, 11.851], [1.624, 3.633, 7.018], [0.171, 0.287, 13.2], [9.344, 0.428, 12.285], [5.227, 0.574, 5.757], [2.356, 9.766, 14.463], [0.638, 4.596, 6.154], [4.533, 0.928, 12.997], [5.017, 7.252, 7.37], [8.27, 9.922, 13.066], [1.436, 4.835, 14.451], [9.304, 4.631, 8.047], [4.519, 5.859, 5.22], [5.155, 7.275, 5.743], [0.322, 10.137, 7.237], [6.958, 3.666, 10.871], [2.856, 8.332, 17.202], [6.736, 7.377, 5.359], [8.314, 7.306, 12.737], [4.384, 8.617, 5.322], [4.37, 9.854, 7.868], [2.709, 4.426, 13.488], [9.646, 3.644, 10.479], [8.443, 3.401, 11.544], [8.979, 3.137, 5.896], [1.877, 5.991, 15.552], [10.008, 3.449, 8.932], [4.229, 0.694, 10.277], [5.351, 5.301, 16.488], [3.537, 3.433, 22.15], [1.654, 7.842, 19.309], [8.78, 2.022, 21.664], [3.539, 2.061, 23.624], [1.79, 4.551, 21.848], [8.595, 2.712, 17.643], [0.038, 3.436, 22.145], [8.228, 7.018, 17.24], [-0.05, 2.626, 16.69], [0.152, 3.479, 20.043], [5.286, 2.022, 21.664], [3.535, 7.32, 23.595], [7.072, 3.241, 20.084], [7.491, 8.495, 19.857], [7.586, 1.157, 15.149], [1.792, 9.808, 21.836], [3.483, 6.521, 16.622], [5.16, 4.615, 19.026], [7.038, 4.881, 23.668], [2.718, 6.239, 18.68], [3.534, 4.878, 23.67], [0.04, 8.691, 22.116], [5.286, 6.029, 23.234], [8.786, 4.548, 21.853], [6.985, 8.874, 15.326], [3.543, 10.117, 23.654], [8.79, 0.766, 23.242], [8.67, 10.028, 15.414], [5.285, 4.549, 21.858], [0.04, 4.881, 23.663], [7.04, 8.687, 22.12], [1.577, 4.545, 18.869], [0.037, 7.321, 23.588], [5.283, 7.276, 21.642], [10.251, 0.858, 19.552], [6.515, 7.158, 16.158], [5.295, 9.805, 21.839], [1.79, 7.28, 21.638], [5.338, 7.688, 17.839], [3.906, 0.822, 19.368], [7.035, 2.063, 23.625], [0.042, 10.118, 23.654], [0.039, 2.062, 23.615], [8.534, 10.38, 19.501], [3.542, 8.688, 22.118], [7.035, 7.321, 23.596], [9.171, 7.234, 19.136], [0.198, 5.663, 13.809], [5.25, 2.695, 17.462], [7.931, 5.655, 19.402], [8.782, 7.277, 21.638], [7.044, 10.118, 23.659], [6.729, 0.83, 19.292], [-0.153, 0.744, 16.055], [3.195, 3.221, 19.966], [1.789, 6.029, 23.226], [10.066, 8.556, 15.213], [7.035, 3.435, 22.151], [3.592, 8.471, 19.982], [5.204, 2.384, 19.622], [8.787, 6.029, 23.229], [5.848, 8.66, 12.833], [7.594, 5.882, 14.791], [5.292, 0.767, 23.243], [1.793, 2.024, 21.662], [8.794, 3.866, 19.281], [8.79, 9.806, 21.837], [1.793, 0.767, 23.24], [0.285, 7.745, 17.682], [1.721, 1.332, 19.589], [4.067, 9.585, 18.299], [1.933, 10.044, 18.559], [9.982, 6.515, 15.952], [-0.185, 8.734, 20.019], [1.46, 2.46, 17.963], [5.511, 3.197, 14.224], [0.261, 6.575, 11.804], [4.778, 9.629, 14.53], [4.623, 7.478, 15.245], [6.298, 5.706, 12.365], [1.147, 9.512, 16.405], [0.344, 6.133, 19.67], [2.39, 10.443, 11.868], [-0.085, 4.62, 17.577], [3.154, 4.382, 17.206], [6.772, 1.179, 17.083], [4.914, 10.407, 16.653], [1.818, 5.161, 11.166], [5.864, 6.604, 19.616], [3.862, 8.083, 10.846]]}, "run_times": ["melt and quench of 2 cells with the learned potential PET-MAD, 64 runs (162 atoms): 2,376 to 4,956 s each on 4 vCPUs (AMD EPYC, Intel Xeon).", "r²SCAN relaxation, 126 runs (162 atoms): 130 to 880 s each on 16 vCPUs (AMD EPYC, Intel Xeon).", "HSE06 single point, 4 runs (162 atoms): 788 to 1,684 s each on 16 vCPUs (Intel Xeon)."]}